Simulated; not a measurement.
{"formula": "Ni3Pd7", "space_group": "C2/m", "property": "magnetic moments under pressure", "method": {"name": "r²SCAN, from cells of slightly less and more volume with the shape and atoms relaxed, at 0 K", "program": "dft", "known_error": "In our tests of r²SCAN on three strongly magnetic metals, the net moment's fall with pressure was within 12% of the measured one in two of them, but three times too small in YFe₂, and in 29 crystals whose d ln m/d ln V was 1 or more, another meta-GGA found no magnetic order in half, and typically differed by a factor of two in the rest."}, "notes": ["The remaining notes are on the crystal's structure and ground state.", "r²SCAN can give a metal moments that are too large, or that the real one lacks, and can choose the wrong order."], "caution": "Some of these results are doubtful; see the notes after them.", "structure": {"cell": {"a": 13.672, "b": 3.85, "c": 5.408, "beta": 102.21}, "sites": [["Ni", "2a", 0, 0, 0], ["Ni", "4i", 0.1992, 0, 0.6069], ["Pd", "2c", 0, 0, 0.5], ["Pd", "4i", 0.2017, 0, 0.1135], ["Pd", "4i", 0.3916, 0, 0.6774], ["Pd", "4i", 0.4041, 0, 0.185]], "relaxed_in": "r²SCAN", "starting_structure": "a calculated one from the Alexandria database"}, "values": {"log_moment_slope_with_log_volume": 0.33, "hydrostatic_bulk_modulus_GPa": 175}, "ground_state": {"method": "r²SCAN", "program": "dft", "energy_above_hull_meV_per_atom": 33, "magnetic_order": "ferromagnetic"}, "notes_on_the_results": {"notes": ["With 2% less and more volume (steps of 0.02 in ln V), and the shape and atoms relaxed, in the same magnetic order, the pressure changes by +3.69 and −3.32 GPa, which is a bulk modulus of 175 GPa. Each 1% of volume changes a by 0.31%, b by 0.35% and c by 0.34%, and the angles too.", "The integral of the spin density's size, which is 0.60 μB per atom, changes by −0.68% when squeezed and by +0.63% when stretched, so d ln m/d ln V is 0.33. The net moment changes by −0.038 and +0.036 μB per formula unit.", "Its elastic constants didn't settle whether the structure is mechanically stable, and these results are for it with its symmetry kept."]}, "run_times": {"this_property": ["r²SCAN relaxation in a fixed cell, 9 runs (10 atoms, 675 k-points, spin-polarised): from 40 s (1 step) to 81 s (4 steps) on 16 vCPUs (AMD EPYC), summing to 8.8 min."]}}